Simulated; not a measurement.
{"formula": "La5RuIr2", "space_group": "Cm", "property": "Mössbauer parameters", "of": {"nucleus": "193Ir"}, "method": {"name": "r²SCAN", "program": "dft", "known_error": "These runs use's own PAW data, which differ from the ground state's."}, "notes": ["Spin–orbit coupling is left out, which can move the gradients at and beside Ir. In our tests it moved some heavy elements' by next to nothing, and Bi's in Bi₂Se₃ by over half."], "values": {"sites": {"Ir1": {"isomer_shift_mm_per_s": 3.56, "quadrupole_splitting_mm_per_s": -1.54, "Vzz_1e21_V_per_m2": -9.7, "asymmetry": 0.42, "Vzz_axis": "towards a neighbouring La"}, "Ir2": {"isomer_shift_mm_per_s": 3.62, "quadrupole_splitting_mm_per_s": -1.07, "Vzz_1e21_V_per_m2": -6.85, "asymmetry": 0.31, "Vzz_axis": "at 78° to its shortest bond (to La)"}}, "mean_isomer_shift_mm_per_s": 3.59}, "structure": {"cell": {"a": 13.074, "b": 5.782, "c": 9.11, "beta": 132.92}, "sites": [["La", "2a", 0, 0, 0], ["La", "2a", 0.1635, 0, 0.536], ["La", "2a", 0.3557, 0, 0.1443], ["La", "2a", 0.5764, 0, 0.7647], ["La", "2a", 0.7966, 0, 0.3882], ["Ru", "2a", 0.267, 0, 0.3904], ["Ir", "2a", 0.0793, 0, 0.7627], ["Ir", "2a", 0.868, 0, 0.1443]], "relaxed_in": "r²SCAN", "starting_structure": "a calculated one from the Alexandria database"}, "ground_state": {"method": "r²SCAN", "program": "dft", "energy_above_hull_meV_per_atom": 33, "magnetic_order": "none"}, "notes_on_the_results": {"notes": ["The parameters are for atoms at rest. Velocities are for the γ ray of 73 keV. The splitting has the sign of eQVzz, for the ground level's tabulated quadrupole moment Q of +751 mb (Stone, IAEA, INDC(NDS)-0833, 2021). A site's number counts its element's sites in the structure's order.", "By Löwdin's projections in the DFT code, Ir1's d orbitals hold 8.15 electrons, and dxy + dx²−y² − (dxz + dyz)/2 − dz² is +0.03, with z along the axis of Vzz; Ir2's d orbitals hold 8.17 electrons, and dxy + dx²−y² − (dxz + dyz)/2 − dz² is −0.05, with z along the axis of Vzz. These counts move charge from anions to cations, so they compare only between sites with like neighbours, and to about 0.03 electron. A positive imbalance makes Vzz more positive, but uneven p orbitals, which aren't counted, often outweigh it.", "The isomer shift is against Ir metal, from the density at the nucleus by a straight line that is fitted to the measured shifts of 7 sites. So few sites make the known error itself unsure, and five of them are complex ions, which we calculated in salts of our own choice."]}, "run_times": {"this_property": ["r²SCAN single point with electric field gradients (8 atoms, 1,620 k-points): 2.8 min on 16 vCPUs (Intel Xeon).", "r²SCAN single point with electric field gradients on a coarser k-mesh as a check (8 atoms, 768 k-points): 2.8 min on 4 vCPUs (Intel Xeon).", "r²SCAN single point (8 atoms, 360 k-points): 26 s on 16 vCPUs (AMD EPYC).", "Together these used 62 vCPU-minutes."]}}